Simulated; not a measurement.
{"formula": "C26H37ClO6SSi", "space_group": "P1", "property": "refractive index and optical absorption", "method": {"name": "r²SCAN+rVV10 by independent particles, moved to HSE06's gap, without excitons, local fields, phonons or spin–orbit coupling", "program": "dft", "known_error": "In our tests on three crystals of molecules or rare-gas atoms the refractive index was 6 to 9% too high, partly because their relaxed cells are denser than the measured ones."}, "notes": ["The onsets rest on HSE06's gap, which is too narrow in such crystals, and leave out excitons, which lower a real edge and so take back much of that error, or reverse it. In our two tests, that gap lay 0.3 and 0.4 eV above the measured edge of absorption.", "Coordinates of k are in the reciprocal axes of the conventional cell.", "The remaining notes are on the crystal's structure and ground state.", "In a crystal of molecules, the gap in r²SCAN+rVV10 was typically 35 to 45% narrower than by G₀W₀ in our tests."], "caution": "Some of these results are doubtful; see the notes after them.", "values": {"refractive_index_at_long_wavelengths": 1.66, "electronic_permittivity": 2.74, "refractive_index_at_589_nm": 1.68, "refractive_index_at_589_nm_by_polarisation": {"at 32° from b": 1.64, "at 32° from c": 1.7, "at 57° from a": 1.7}, "birefringence_at_long_wavelengths": 0.062, "birefringence_at_589_nm": 0.067, "abbe_number": 37, "onset_of_direct_absorption_at_1_per_μm_eV": 3.76, "onset_above_band_gap_eV": 0.04, "onset_of_direct_absorption_at_10_per_μm_eV": 5.1, "direct_absorption_at_589_nm_per_μm": 0, "efficiency_of_an_ideal_solar_cell_0.5_μm_thick_by_direct_absorption_percent": 0.2}, "structure": {"cell": {"a": 8.105, "b": 8.326, "c": 10.372, "alpha": 95.05, "beta": 109.64, "gamma": 91.38}, "sites": [["H", "1a", 0, 0, 0], ["H", "1a", -0.0199, 0.0014, 0.3726], ["H", "1a", 0.0133, 0.9143, 0.6055], ["H", "1a", 0.048, 0.6495, 0.6397], ["H", "1a", 0.0525, 0.4663, 0.8261], ["H", "1a", 0.0881, 0.5713, 0.4893], ["H", "1a", 0.0989, 0.2611, 0.8083], ["H", "1a", 0.1647, 0.7843, 0.2836], ["H", "1a", 0.1829, 0.8239, 0.1267], ["H", "1a", 0.2243, 0.1458, 0.2529], ["H", "1a", 0.2594, 0.4449, 0.703], ["H", "1a", 0.2398, 0.8664, 0.5148], ["H", "1a", 0.3103, 0.0667, 0.7182], ["H", "1a", 0.3352, 0.2394, 0.0651], ["H", "1a", 0.3737, -0.0224, 0.4464], ["H", "1a", 0.4206, 0.2282, 0.3825], ["H", "1a", 0.4691, 0.8843, 0.5975], ["H", "1a", 0.4692, 0.7869, 0.323], ["H", "1a", 0.4673, 0.6356, 0.7793], ["H", "1a", 0.5121, 0.3048, 0.7573], ["H", "1a", 0.5315, 0.3014, 0.1995], ["H", "1a", 0.546, 0.2562, 0.5997], ["H", "1a", 0.6215, 0.1296, 0.7329], ["H", "1a", 0.7017, 0.6423, 0.6755], ["H", "1a", 0.6778, 0.0934, 0.3123], ["H", "1a", 0.7494, 0.258, 0.4414], ["H", "1a", 0.7681, 0.9876, 0.1072], ["H", "1a", 0.7748, 0.4015, 0.0655], ["H", "1a", 0.7692, 0.2123, 0.9683], ["H", "1a", 0.7932, 0.892, 0.4945], ["H", "1a", 0.8219, 0.2498, 0.2984], ["H", "1a", 0.8358, 0.393, 0.9154], ["H", "1a", 0.862, 0.0555, 0.6238], ["H", "1a", 0.8918, 0.5136, 0.516], ["H", "1a", 0.8987, 0.3289, 0.7014], ["H", "1a", 0.9712, 0.8205, 0.7906], ["H", "1a", 0.9473, 0.6122, 0.0563], ["Si", "1a", 0.15, 0.2229, 0.5316], ["C", "1a", 0.0326, 0.5417, 0.5674], ["C", "1a", 0.039, 0.3613, 0.751], ["C", "1a", 0.0756, 0.5874, 0.1249], ["C", "1a", 0.1231, 0.402, 0.6451], ["C", "1a", 0.1183, 0.4354, 0.146], ["C", "1a", 0.1975, 0.7298, 0.1957], ["C", "1a", 0.2868, 0.2545, 0.3215], ["C", "1a", 0.2983, 0.3906, 0.2353], ["C", "1a", 0.3395, 0.1036, 0.6284], ["C", "1a", 0.3556, 0.9495, 0.542], ["C", "1a", 0.3905, 0.6877, 0.2515], ["C", "1a", 0.4, 0.5385, 0.3279], ["C", "1a", 0.4026, 0.341, 0.1396], ["C", "1a", 0.4324, 0.4769, 0.0621], ["C", "1a", 0.4772, 0.6473, 0.1421], ["C", "1a", 0.5141, 0.2049, 0.6825], ["C", "1a", 0.5859, 0.7116, 0.8281], ["C", "1a", 0.6081, 0.8081, 0.9501], ["C", "1a", 0.7179, 0.7163, 0.7708], ["C", "1a", 0.7564, 0.9119, 0.0137], ["C", "1a", 0.7903, 0.1763, 0.3704], ["C", "1a", 0.8375, 0.33, 0.0038], ["C", "1a", 0.8675, 0.8181, 0.834], ["C", "1a", 0.8855, 0.9174, 0.9536], ["C", "1a", 0.902, -0.0192, 0.5486], ["C", "1a", 0.9476, 0.0836, 0.4488], ["O", "1a", 0.0128, 0.3017, 0.0859], ["O", "1a", 0.1907, 0.3069, 0.4055], ["O", "1a", 0.2733, 0.7657, 0.9158], ["O", "1a", 0.4371, 0.4547, 0.9469], ["O", "1a", 0.4622, 0.9577, 0.111], ["O", "1a", 0.4862, 0.5369, 0.4478], ["S", "1a", 0.4399, 0.8087, 0.0225], ["Cl", "1a", 0.71, 0.6466, 0.2334]], "relaxed_in": "r²SCAN+rVV10", "starting_structure": "a measured one from the Crystallography Open Database"}, "ground_state": {"method": "r²SCAN+rVV10", "program": "dft", "energy_above_hull_meV_per_atom": 223, "magnetic_order": "none"}, "notes_on_the_results": {"notes": ["Every transition is moved up by 1.06 eV, which makes the least direct gap 3.76 eV, as in HSE06. The band gap in HSE06 is 3.72 eV, and without phonons nothing is absorbed between the two.", "The transition across r²SCAN+rVV10's least direct gap, at the zone-boundary point k = (0.5, 0, 0), is weak: its Kane energy 2|p|²/m is 0.06 eV, as a mean over polarisations. The first transition at that point whose mean Kane energy is 1 eV or more lies 2.05 eV higher.", "Some polarisation reaches 1 per μm at 3.76 eV, but from 4.08 to 4.26 eV none does, and only at 5.14 eV do they all. The first polarisation lies at 27° from a and the last at 30° from b, 65° apart. In between, the strongest absorption falls back to 0.00 per μm, at 4.17 eV.", "Up to 11 eV, the mean ε₂, smoothed by 0.1 eV, has peaks of 0.42 at 5.1 eV, 1.6 at 5.8 eV and 2.1 at 6.5 eV.", "A weaker band lies below the main absorption, and the onset at 1 per μm may be either's.", "The remaining notes are on the crystal's structure and ground state.", "Its volume ends 5% smaller than in the measured structure from which it began. The calculation leaves out thermal and zero-point expansion."]}, "run_times": {"this_property": ["HSE06 single point with band energies (72 atoms, 18 k-points, bands at 6 k-points): 64 s on 32 vCPUs (Intel Xeon).", "r²SCAN+rVV10 single point with independent-particle optics (72 atoms, 32 k-points, 8-point k-mesh for the optics, 262 bands, k·p interpolation between the k-points): 41 s on 16 vCPUs (Intel Xeon).", "r²SCAN+rVV10 single point with independent-particle optics (72 atoms, 32 k-points, 1 k-point for the optics, 98 empty bands): 64 s on 16 vCPUs (Intel Xeon).", "Together these used 62 vCPU-minutes."]}}